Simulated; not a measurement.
{"formula": "EuMgF4", "space_group": "Cmcm", "property": "infrared spectrum", "method": {"name": "r²SCAN, from the harmonic vibrations at Γ and the Born charges, with those charges from Berry phases, and with the electronic permittivity in HSE06", "program": "dft", "known_error": "In our tests of r²SCAN on 200 measured infrared and Raman lines of 41 crystals, half of the frequencies were within 1.6% and nine in ten within 7%, soft ones worst, but no intensity was compared with a measurement; none of those tests was on a magnet."}, "notes": ["In our tests HSE06's electronic permittivity was 5% below the measured one in MnO, but 20 and 51% above it in two compounds of Eu.", "By symmetry, the optical modes are 5Ag + 4B1g + B2g + 5B3g, seen in Raman spectra alone; 6B1u + 6B2u + 4B3u, seen in infrared spectra alone; and 2Au, seen in neither.", "Only a few kinds of bond are examined in naming a mode's motion, so it may also stretch others.", "The lines are at their harmonic, transverse frequencies, and a negative one is imaginary. Stability away from Γ wasn't calculated. Intensities are areas, averaged over directions and for a mole of the formula as it's written. A relative one has the largest as 100, and is null where symmetry forbids the line. Brackets give the direction of the field that is absorbed. Only the main shares of the kinetic energy are given.", "The remaining notes are on the crystal's structure and ground state.", "A real form can lie above another if it is made at high pressure or temperature. DFT can also misrank two forms, as r²SCAN puts rutile above anatase, and hcp Co above bcc.", "r²SCAN can make the volume of a compound of divalent Eu 5% too small.", "r²SCAN puts europium's filled 4f states too high, so the real gap may be much wider than r²SCAN's.", "r²SCAN can choose the wrong magnetic order, or give one to a crystal that really has none."], "caution": "Some of these results are doubtful; see the notes after them.", "structure": {"cell": {"a": 4.04, "b": 14.453, "c": 5.515}, "sites": [["Eu", "4c", 0, 0.3396, 0.25], ["Mg", "4c", 0, 0.0911, 0.25], ["F", "4a", 0, 0, 0], ["F", "4c", 0, 0.5991, 0.25], ["F", "8f", 0, 0.1886, 0.0022]], "relaxed_in": "r²SCAN", "starting_structure": "a calculated one from the Materials Project"}, "values": {"infrared_active_lines": 16, "strongest_line_cm-1": null, "as_calculated_for_the_unstable_structure": {"strongest_line_cm-1": 271, "its_intensity_km_per_mol": 341, "total_intensity_km_per_mol": 1445, "highest_polar_longitudinal_frequency_cm-1": 652, "lines": [{"frequency_cm-1": -111, "symmetry": "B1u (∥ c)", "relative_intensity": 3, "raman_active": false, "kinetic_energy": "F 92%"}, {"frequency_cm-1": 78, "symmetry": "B2u (∥ b)", "relative_intensity": 28, "raman_active": false, "kinetic_energy": "F 54%, Eu 37%"}, {"frequency_cm-1": 78, "symmetry": "B3g", "relative_intensity": null, "raman_active": true, "kinetic_energy": "Eu 84%, F 15%"}, {"frequency_cm-1": 79, "symmetry": "Ag", "relative_intensity": null, "raman_active": true, "kinetic_energy": "Eu 96%"}, {"frequency_cm-1": 80, "symmetry": "B1g", "relative_intensity": null, "raman_active": true, "kinetic_energy": "Eu 91%"}, {"frequency_cm-1": 82, "symmetry": "B1u (∥ c)", "relative_intensity": 27, "raman_active": false, "kinetic_energy": "F 75%, Eu 21%"}, {"frequency_cm-1": 92, "symmetry": "B3u (∥ a)", "relative_intensity": 15, "raman_active": false, "kinetic_energy": "F 66%, Eu 25%"}, {"frequency_cm-1": 123, "symmetry": "Au", "relative_intensity": null, "raman_active": false, "kinetic_energy": "F 100%"}, {"frequency_cm-1": 130, "symmetry": "B3g", "relative_intensity": null, "raman_active": true, "kinetic_energy": "F 91%"}, {"frequency_cm-1": 177, "symmetry": "B2u (∥ b)", "relative_intensity": 1, "raman_active": false, "kinetic_energy": "F 100%"}, {"frequency_cm-1": 189, "symmetry": "Ag", "relative_intensity": null, "raman_active": true, "kinetic_energy": "F 90%"}, {"frequency_cm-1": 192, "symmetry": "B1u (∥ c)", "relative_intensity": 25, "raman_active": false, "kinetic_energy": "F 88%"}, {"frequency_cm-1": 195, "symmetry": "B1g", "relative_intensity": null, "raman_active": true, "kinetic_energy": "Mg 61%, F 31%"}, {"frequency_cm-1": 204, "symmetry": "B3g", "relative_intensity": null, "raman_active": true, "kinetic_energy": "F 87%"}, {"frequency_cm-1": 213, "symmetry": "B3u (∥ a)", "relative_intensity": 3, "raman_active": false, "kinetic_energy": "F 65%, Mg 21%"}, {"frequency_cm-1": 255, "symmetry": "Au", "relative_intensity": null, "raman_active": false, "kinetic_energy": "F 100%"}, {"frequency_cm-1": 271, "symmetry": "B3u (∥ a)", "relative_intensity": 100, "raman_active": false, "kinetic_energy": "F 59%, Mg 39%"}, {"frequency_cm-1": 289, "symmetry": "Ag", "relative_intensity": null, "raman_active": true, "kinetic_energy": "F 89%"}, {"frequency_cm-1": 292, "symmetry": "B1u (∥ c)", "relative_intensity": 15, "raman_active": false, "kinetic_energy": "F 76%, Mg 23%"}, {"frequency_cm-1": 303, "symmetry": "B2u (∥ b)", "relative_intensity": 17, "raman_active": false, "kinetic_energy": "F 68%, Mg 30%"}, {"frequency_cm-1": 319, "symmetry": "B1g", "relative_intensity": null, "raman_active": true, "kinetic_energy": "F 84%"}, {"frequency_cm-1": 324, "symmetry": "B2g", "relative_intensity": null, "raman_active": true, "kinetic_energy": "F 100%"}, {"frequency_cm-1": 334, "symmetry": "B3g", "relative_intensity": null, "raman_active": true, "kinetic_energy": "F 90%"}, {"frequency_cm-1": 337, "symmetry": "B2u (∥ b)", "relative_intensity": 29, "raman_active": false, "kinetic_energy": "F 88%"}, {"frequency_cm-1": 346, "symmetry": "B1u (∥ c)", "relative_intensity": 28, "raman_active": false, "kinetic_energy": "F 76%, Mg 24%", "motion": "stretches Mg–F"}, {"frequency_cm-1": 356, "symmetry": "Ag", "relative_intensity": null, "raman_active": true, "kinetic_energy": "F 84%"}, {"frequency_cm-1": 428, "symmetry": "B1g", "relative_intensity": null, "raman_active": true, "kinetic_energy": "F 79%, Mg 21%", "motion": "stretches Mg–F"}, {"frequency_cm-1": 430, "symmetry": "B3u (∥ a)", "relative_intensity": 30, "raman_active": false, "kinetic_energy": "F 80%, Mg 20%", "motion": "stretches Mg–F"}, {"frequency_cm-1": 435, "symmetry": "B2u (∥ b)", "relative_intensity": 13, "raman_active": false, "kinetic_energy": "F 85%", "motion": "stretches Mg–F"}, {"frequency_cm-1": 479, "symmetry": "B3g", "relative_intensity": null, "raman_active": true, "kinetic_energy": "Mg 83%, F 16%", "motion": "stretches Mg–F"}, {"frequency_cm-1": 509, "symmetry": "Ag", "relative_intensity": null, "raman_active": true, "kinetic_energy": "Mg 66%, F 34%", "motion": "stretches Mg–F"}, {"frequency_cm-1": 580, "symmetry": "B1u (∥ c)", "relative_intensity": 50, "raman_active": false, "kinetic_energy": "F 64%, Mg 36%", "motion": "stretches Mg–F"}, {"frequency_cm-1": 610, "symmetry": "B2u (∥ b)", "relative_intensity": 39, "raman_active": false, "kinetic_energy": "F 74%, Mg 25%", "motion": "stretches Mg–F"}]}}, "ground_state": {"method": "r²SCAN", "program": "dft", "energy_above_hull_meV_per_atom": 54, "magnetic_order": "ferromagnetic", "kind_of_order_is_decided_in_this_method": false}, "notes_on_the_results": {"notes": ["No line or strength counts as a value, since the structure is unstable.", "The Born charges, as means over directions and each element's atoms, are 2.59 for Eu, 2.01 for Mg and −1.15 for F.", "An imaginary frequency means that in r²SCAN the crystal would distort along that vibration. Moving the atoms along the vibration at 111i cm⁻¹ would lower the space group to Cmc2_1.", "The remaining notes are on the crystal's structure and ground state.", "Another structure of this formula, one built by analogy in space group Cmc2_1, lies 35 meV per atom below the crystal.", "The magnetic order is undecided, since the lowest states are too close to rank with confidence.", "The gap depends on the order: in r²SCAN and on the same k-points, another state, with opposed spins and no net moment, has a gap that is 0.21 eV wider."]}, "run_times": {"this_property": ["r²SCAN finite-difference Γ-point phonons with their ground state (12 atoms, 240 k-points, spin-polarised): 3.1 min on 16 vCPUs (AMD EPYC).", "r²SCAN single point with Berry-phase polarisation, 16 runs (12 atoms, 567 k-points, spin-polarised): 12 to 85 s each on 16 vCPUs, summing to 8.8 min.", "HSE06 single point (12 atoms, 48 k-points, spin-polarised): 25 s on 16 vCPUs (AMD EPYC).", "HSE06 DFPT permittivity and Born charges with their ground state (12 atoms, 48 k-points, further k-points of its own for the field's response, spin-polarised): 5.1 min on 32 vCPUs (Intel Xeon).", "Together these used 6.0 vCPU-hours."]}}